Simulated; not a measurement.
{"formula": "CdGeN2", "space_group": "I-42d", "property": "lattice thermal conductivity", "of": {"temperature_K": 300}, "method": {"name": "the phonons' Boltzmann equation with three-phonon, four-phonon and isotope scattering, and wave-like tunnelling between branches, on forces from r²SCAN", "program": "The DFT code, phono3py 4.13 and FourPhonon 1.3, with our own scripts for the force constants", "known_error": "In our test of r²SCAN near 300 K on 44 crystals that are bonded in three dimensions, it lay typically 13% above single crystals' measured values and 50% above polycrystals', and one in ten was off by a factor of 2."}, "notes": ["The crystal is taken as perfectly ordered, and any mixing of its elements on one kind of site, as in a solid solution, would usually lower the conductivity, and greatly if their masses differ widely.", "The conductivity is a mean over directions, for the perfect lattice as it is at 0 K, whether or not that survives to this temperature.", "The force constants were fitted to the forces in 140 randomly displaced supercells, with Born charges found by perturbation theory with r²SCAN.", "The strongest bonds set the cubic forces' share, which says little of a loosely held atom.", "The carriers' medians are weighted by the heat that each mode carries, and that of the free path needn't be the product of the other two. These medians follow whichever modes still carry the heat, so more scattering can raise them.", "Branches are counted from the lowest at each wavevector.", "The phonons' mesh has 1,210 wavevectors, and a listed mode's share of the heat is that of all its equivalent wavevectors together. The modes nearest Γ also stand for the longer waves that the mesh misses, so their shares, and those of the lowest frequencies, depend on the mesh.", "Tunnelling between branches is in the conductivity, and is left out of the shares of the heat and of the medians.", "The grains' walls are taken to scatter every phonon. The values by axis within one grain have the bulk crystal's tunnelling.", "Wavevectors q are in the reciprocal axes of the conventional cell.", "The remaining notes are on the crystal's structure and ground state.", "The gap in r²SCAN is typically 20 to 30% too narrow, by our tests."], "structure": {"cell": {"a": 4.92, "c": 8.624}, "sites": [["Cd", "4a", 0, 0, 0], ["Ge", "4b", 0, 0, 0.5], ["N", "8d", 0.3186, 0.25, 0.125]], "relaxed_in": "r²SCAN", "starting_structure": "a calculated one from the Materials Project"}, "values": {"conductivity_W_per_m_K": 27, "conductivity_by_axis_W_per_m_K": {"a": 28, "b": 28, "c": 25}, "isotopically_pure_conductivity_W_per_m_K": 28, "conductivity_in_100_nm_grains_W_per_m_K": 8.5, "conductivity_by_axis_within_one_100_nm_grain_W_per_m_K": {"a": 8.9, "b": 8.9, "c": 7.7}, "frequency_below_which_heat_is_carried_in_100_nm_grains_cm-1": {"50%": 79, "90%": 216}, "percent_of_heat_by_the_lowest_three_branches_in_100_nm_grains": 68, "lattice_thermal_diffusivity_mm2_per_s": 12, "isochoric_heat_capacity_MJ_per_m3_K": 2.34, "heat_carriers": {"median_free_path_nm": 370, "median_speed_km_per_s": 3.3, "median_lifetime_ps": 91, "percent_of_heat_capacity_that_carries_half_the_heat": 0.47}, "frequency_below_which_heat_is_carried_cm-1": {"50%": 53, "90%": 113}, "percent_of_heat_by_frequency_cm-1": {"0 to 20": 5, "20 to 40": 29, "40 to 60": 25, "60 to 80": 22, "80 to 100": 8, "100 to 120": 3, "120 to 140": 2, "140 to 160": 0, "160 to 180": 0, "180 to 200": 1, "over 200": 5}, "percent_of_heat_by_branch": {"1": 35, "2": 25, "3": 29, "4": 1, "5": 2, "6": 2, "7 to 24": 6}, "modes_that_carry_the_most_heat": [{"branch": 3, "at": "q = (1/11, 0, 0)", "equivalent_wavevectors": 4, "frequency_cm-1": 38, "speed_km_per_s": 6.0, "lifetime_ps": 250, "percent_of_heat": 7.2}, {"branch": 1, "at": "q = (1/11, 0, 0)", "equivalent_wavevectors": 4, "frequency_cm-1": 19, "speed_km_per_s": 3.3, "lifetime_ps": 610, "percent_of_heat": 5.4}, {"branch": 3, "at": "q = (1/11, 0, 1/5)", "equivalent_wavevectors": 8, "frequency_cm-1": 61, "speed_km_per_s": 5.8, "lifetime_ps": 92, "percent_of_heat": 5.1}, {"branch": 3, "at": "q = (0, 0, 1/5)", "equivalent_wavevectors": 2, "frequency_cm-1": 40, "speed_km_per_s": 5.0, "lifetime_ps": 360, "percent_of_heat": 4.8}, {"branch": 2, "at": "q = (1/11, 0, 0)", "equivalent_wavevectors": 4, "frequency_cm-1": 24, "speed_km_per_s": 3.7, "lifetime_ps": 420, "percent_of_heat": 4.7}, {"branch": 3, "at": "q = (1/11, 1/11, 0)", "equivalent_wavevectors": 4, "frequency_cm-1": 53, "speed_km_per_s": 5.9, "lifetime_ps": 160, "percent_of_heat": 4.0}, {"branch": 1, "at": "q = (2/11, 1/11, 1/5)", "equivalent_wavevectors": 16, "frequency_cm-1": 44, "speed_km_per_s": 3.5, "lifetime_ps": 110, "percent_of_heat": 3.0}, {"branch": 1, "at": "q = (1/11, 0, 1/5)", "equivalent_wavevectors": 8, "frequency_cm-1": 23, "speed_km_per_s": 2.5, "lifetime_ps": 260, "percent_of_heat": 2.5}], "heat_capacity_weighted_anharmonic_linewidth_percent_of_frequency": 0.71, "cubic_forces_at_classical_thermal_displacements_percent_of_harmonic": 15, "four_phonon_percent_of_heat_carrying_phonons_scattering": 5, "tunnelling_percent_of_conductivity": 1}, "ground_state": {"method": "r²SCAN", "program": "dft", "energy_above_hull_meV_per_atom": 10, "magnetic_order": "none"}, "notes_on_the_results": {"notes": ["The conductivity would be 5% higher without four-phonon scattering, and unchanged in the relaxation-time approximation.", "Our own correction for the longest sound waves, which phono3py's mesh samples poorly, gives 18% of the conductivity.", "By the fitted force constants, the lowest optical mode at Γ is 118 cm⁻¹, moving the atoms mostly along c, with 96% of its kinetic energy on Cd; and the lowest mode of the waves that double the cell, at q = (1/2, 1/2, 0), is 81 cm⁻¹, with 90% of its kinetic energy on Cd.", "A separate calculation of its harmonic spectrum, by frozen waves, found no imaginary mode at its own wavevectors.", "The remaining notes are on the crystal's structure and ground state.", "The crystal lies 10 meV per atom above another structure of this formula, one from the Materials Project in space group Pna2_1."]}, "run_times": {"this_property": ["Drawing of randomly displaced supercells: 1 s on 4 vCPUs (AMD EPYC).", "r²SCAN single point, 122 runs: from 10 s (24 atoms, 18 k-points) to 34 s (40 atoms, 12 k-points) on 4 vCPUs (AMD EPYC), summing to 39 min.", "r²SCAN single point, 22 runs: from 8 s (40 atoms, 16 k-points) to 26 s (40 atoms, 45 k-points) on 16 vCPUs (AMD EPYC), summing to 5.1 min.", "r²SCAN DFPT permittivity and Born charges with their ground state (8 atoms, 200 k-points, 600-point k-mesh for the density and further k-points of its own for the field's response): 39 s on 16 vCPUs (AMD EPYC).", "phono3py and FourPhonon, phonon Boltzmann transport with three-phonon scattering and randomly sampled four-phonon processes, after a fit of force constants to given forces (8 atoms, 1,210 three-phonon q-points): 2.3 min on 16 vCPUs (AMD EPYC).", "Together these used 4.8 vCPU-hours."]}}